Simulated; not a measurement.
{"formula": "Sc4PdInGa2", "space_group": "R-3m", "property": "relaxed structure and formation energy", "method": {"name": "r²SCAN", "program": "dft", "known_error": "On alloys and other crystals with few anions or none in our tests, it missed measured formation enthalpies by 0.05 eV per atom and volumes by 1.5% on average. Its competing phases and elements may have used any of our builds. Put on one zero, their energies agreed within 0.13 meV per atom in nine of ten, but about one magnetic run in fifty ended in another state."}, "notes": ["A learned potential took the relaxation's first steps, and DFT finished it. No distortion of lower symmetry was looked for, except any that an order of spins or orbitals brings, so the crystal may be unstable against one.", "The hull is built from a list of measured and predicted phases of these elements, in the same method. Most of those were relaxed by a learned potential and then loosely by DFT, which in a few left the potential's cell as it was.", "In our tests the cohesive energies of 22 transition metals missed by 0.4 eV per atom on average, and a compound carries its elements' errors in proportion.", "The states at the Fermi level are averaged over about 0.1 eV.", "A label such as Sc1 counts that element's sites, in the structure's order.", "Our list of phases has no other structure of this formula, so none was compared."], "structure": {"cell": {"a": 4.793, "c": 23.495}, "sites": [["Sc", "6c", 0, 0, 0.1191], ["Sc", "6c", 0, 0, 0.3708], ["Pd", "3a", 0, 0, 0], ["In", "3b", 0, 0, 0.5], ["Ga", "6c", 0, 0, 0.2497]], "relaxed_in": "r²SCAN", "before_relaxation": {"source": "a calculated one from the Alexandria database", "space_group": "R-3m", "cell": {"a": 4.814, "c": 23.609}, "sites": [["Sc", "6c", 0, 0, 0.1192], ["Sc", "6c", 0, 0, 0.371], ["Pd", "3a", 0, 0, 0], ["In", "3b", 0, 0, 0.5], ["Ga", "6c", 0, 0, 0.2497]]}}, "values": {"formation_energy_eV_per_atom": -0.659, "energy_above_hull_meV_per_atom": 68, "cohesive_energy_eV_per_atom": 4.19, "band_gap_eV": 0.0, "states_at_fermi_level_per_eV_per_atom": 0.48, "unenhanced_sommerfeld_coefficient_mJ_per_K2_per_mol_of_atoms": 1.13, "density_g_per_cm3": 5.76, "volume_Å3_per_atom": 19.47, "magnetic_order": "none", "dimensions_of_bonding": 3, "is_polar": false, "nearest_neighbours_Å": {"Sc–Pd": 2.8, "Sc–Ga": 2.84, "Sc–In": 2.98}, "neighbours": {"Sc1": "1 Pd at 2.80 Å, 4 Ga (3 at 2.89 and 1 at 3.07 Å), 3 In at 2.98 Å and 6 Sc (3 at 3.37 and 3 at 3.56 Å)", "Sc2": "4 Ga (1 at 2.84 and 3 at 2.97 Å), 3 Pd at 2.90 Å, 1 In at 3.04 Å and 6 Sc (3 at 3.28 and 3 at 3.37 Å)", "Pd": "8 Sc (2 at 2.80 and 6 at 2.90 Å) and 6 Ga at 3.39 Å", "In": "8 Sc (6 at 2.98 and 2 at 3.04 Å) and 6 Ga at 3.39 Å", "Ga": "8 Sc at 2.84 to 3.07 Å, 3 In at 3.39 Å and 3 Pd at 3.39 Å"}, "lowest_mixture_of_other_formulas": [{"formula": "ScGa", "space_group": "Cmcm", "share_of_atoms": 0.375, "formation_energy_eV_per_atom": -0.683, "structure_is_from": "the Materials Project"}, {"formula": "Sc5Pd2In4", "space_group": "Pbam", "share_of_atoms": 0.344, "formation_energy_eV_per_atom": -0.746, "structure_is_by_analogy": true}, {"formula": "Sc3Ga2", "space_group": "I4/mcm", "share_of_atoms": 0.156, "formation_energy_eV_per_atom": -0.643, "structure_is_from": "the Materials Project"}, {"formula": "ScPd", "space_group": "Pm-3m", "share_of_atoms": 0.125, "formation_energy_eV_per_atom": -0.908, "structure_is_from": "the Materials Project"}], "energy_above_that_mixture_meV_per_atom": 68}, "notes_on_the_results": {"notes": ["The formation energy is relative to hcp Sc (ferromagnetic in r²SCAN, unlike the real metal; the moments lower that metal by about 40 meV per Sc atom), fcc Pd (ferromagnetic in r²SCAN, unlike the real metal; the moments lower that metal by about 10 meV per Pd atom), tetragonal In and α-Ga.", "No lower state came from starting with parallel or opposed spins."]}, "run_times": {"relaxation_and_ground_state": ["The learned potential PET-MAD, first guess at the structure, which DFT may not use (8 atoms): 7 s on 4 vCPUs (AMD EPYC).", "r²SCAN single point, 11 runs: from 7 s (8 atoms, 242 k-points, light settings) to 38 s (16 atoms, 121 k-points, spin-polarised, light settings) on 4 vCPUs (Intel Xeon), summing to 3.6 min.", "r²SCAN relaxation (8 atoms, 256 k-points, 5 steps): 18 s on 4 vCPUs (Intel Xeon).", "r²SCAN single point with band energies (8 atoms, 256 k-points, bands at 154 k-points): 19 s on 4 vCPUs (Intel Xeon).", "Together these used 17 vCPU-minutes."]}}